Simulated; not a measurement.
{"material": "amorphous SiO₂/largely crystalline HfO₂ with an oxide layer of 75% Pa and 25% Nb", "family": "dipole layers between amorphous silica and largely crystalline hafnia", "design": {"dopant": "Nb", "codopant": "Pa", "share": 75}, "added_cations_1e14_per_cm2": {"Nb": 1.81, "Pa": 5.44}, "method": "Learned potentials made this structure. NEP89 quenched the two films, and PET-MAD relaxed them, and then, with every mass set to 25 u, melted the middle of the stack at 5000 K, held it at 3200 K for 4.5 ps, cooled it to 1400 K in 9 ps and then to 100 K, and relaxed it. r²SCAN at 500 eV (PAW, Γ point, dipole correction) then relaxed it for up to 12 steps, towards 0.12 eV/Å. Atoms tagged 0 stayed where the potentials put them, and those tagged 2 moved as one body. The undoped stacks' and crystalline oxides' values were calculated beforehand in the DFT code, with the same PAW files. A threshold shift is the vacuum step of a blank, which is the same stack with a layer of HfO₂, less this stack's.", "check_against_measurements": "This method missed its check: for six elements, differences between mean shifts were 0.32 V off, where 0.25 was allowed and predicting no change gives 0.44. That supports a large change's direction, and not its size. The other quantities are unchecked. No measured shift was compared for Nb. No measured shift was compared for Pa.", "limits": "There is no silicon channel, gate metal or fixed charge, and the layer was put at the interface by hand. The potentials have no explicit long-range electrostatics. PET-MAD's energies favour large dipoles more than r²SCAN's do, so it probably exaggerates differences between layers. The slab's free faces can set its gap. The melt's height is fixed by an assumed volume for each oxide, which the added thickness mostly repeats.", "note": "This is one small glass. Its step scatters from glass to glass by 0.6 to 1.2 V, depending on the layer, so only the mean of many is a prediction. A state's shares are as the DFT code divides it among the atoms, and another division would give other shares.", "zero_of_the_shifts": "The blank only adds HfO₂ to HfO₂, which should shift nothing, yet its vacuum step lies 0.26 ± 0.05 V from that of the stack with no layer, for an unknown cause. So the zero of these shifts is unsure by about that much, and those from the blank were mostly more negative than the measured ones. This layer's mean shift is negative from the blank and positive from the stack with no layer, so the calculation doesn't show which way it moves a threshold.", "threshold_shift_of_all_cells_V": {"mean": -0.155, "standard_error": 0.06, "cells": 128, "mean_from_the_stack_with_no_layer": 0.11}, "r2SCAN": {"vacuum_step_hafnia_less_silica_eV": -1.489, "slab_gap_eV": 3.009, "highest_filled_state_shares": {"O": 0.91, "Si": 0.01, "Hf": 0.01, "Nb": 0.01, "Pa": 0.06}, "lowest_empty_state_shares": {"O": 0.1, "Si": 0.0, "Hf": 0.01, "Nb": 0.02, "Pa": 0.87}, "threshold_shift_V": -0.2, "largest_force_left_eV_per_angstrom": 0.62, "dopants": {"Nb": {"effective_coordination_number": 4.32, "oxygen_bond_angstrom": 1.91, "share_of_its_oxygens_on_Si": 0.1, "share_of_its_oxygens_on_Hf": 0.4}, "Pa": {"effective_coordination_number": 5.74, "oxygen_bond_angstrom": 2.192, "share_of_its_oxygens_on_Si": 0.32, "share_of_its_oxygens_on_Hf": 0.45}}, "Si_O_Si_bridges": 42, "oxygens_on_one_Si": 12, "O_O_bonds": 0}, "structure_from_the_learned_potentials": {"cell_angstrom": [10.5, 10.5, 30.0], "elements": "O O O O O O O O O Si O O Si Si O Si Si Si O O O O O O O Si O O O O O Si O O O O O O O O O O Si Si Si O Si O O O Si O O O Si Si O O Si Si Si O Si O Si Si O O Si O Si Si O Hf O O O O O O O Hf Hf O O O Hf Hf O Hf O O O Hf Hf O Hf O O O Hf O O O O O O Hf O O O O Hf O O Hf O Hf Hf O O O O Hf O Hf O O O O O Hf O Hf Hf O Hf Hf O Hf O Hf O O Nb Pa O Pa O O O O O O O Nb O O O O O O Pa O Pa O O O Pa O Pa O", "tags": "1001000100101011101011011101100011011110001100100000001011101111101100002221211212211121211222111111121212112122211111221221121112222212212221221111111111111111111111111111", "positions_angstrom": [[2.174, 2.495, 10.262], [7.977, 2.748, 6.925], [0.426, 9.484, 7.508], [2.854, 9.388, 12.521], [2.584, 2.646, 5.798], [4.185, 0.449, 6.259], [9.515, 9.741, 5.321], [2.058, 5.164, 10.131], [2.039, 4.202, 7.824], [7.746, 1.691, 8.121], [10.453, 9.358, 12.356], [6.371, 1.012, 7.664], [2.271, 1.032, 9.589], [0.568, 9.525, 5.881], [5.081, 4.824, 14.37], [5.246, 4.9, 9.633], [0.111, 7.901, 13.094], [9.56, 9.828, 8.295], [6.34, 0.028, 10.346], [1.297, 8.131, 5.384], [8.364, 5.977, 10.343], [3.669, 0.239, 9.853], [8.597, 4.931, 5.684], [7.35, 5.515, 13.019], [7.6, 2.223, 9.607], [2.86, 3.85, 10.776], [0.085, 3.268, 6.296], [6.585, 7.825, 14.668], [5.514, 5.851, 10.901], [8.351, 9.051, 7.54], [9.152, 0.88, 8.125], [5.559, 10.349, 6.917], [3.013, 7.817, 14.736], [9.406, 6.991, 12.551], [2.138, 6.81, 7.56], [0.976, 0.318, 10.314], [9.59, 9.237, 9.792], [6.658, 2.172, 11.901], [3.117, 3.994, 12.352], [9.245, 4.48, 8.268], [2.243, 1.184, 7.95], [7.773, 6.522, 7.635], [8.025, 6.491, 11.883], [2.941, 7.877, 13.113], [9.147, 3.828, 6.76], [1.614, 5.299, 5.501], [5.68, 2.096, 15.676], [8.038, 7.598, 5.298], [1.598, 0.23, 5.548], [6.657, 4.666, 8.895], [1.607, 3.85, 6.306], [4.051, 5.562, 8.818], [10.165, 6.702, 6.664], [6.602, 9.758, 5.777], [7.366, 1.211, 10.856], [1.216, 6.734, 6.224], [2.15, 0.632, 14.372], [7.065, 2.281, 21.032], [5.006, 9.825, 9.705], [2.69, 1.112, 6.381], [5.401, 7.364, 11.459], [1.533, 7.217, 12.657], [10.124, 10.186, 11.01], [4.755, 8.424, 10.457], [3.359, 0.174, 13.356], [8.066, 5.465, 8.815], [4.475, 3.601, 10.259], [8.848, 0.67, 11.32], [8.619, 6.443, 6.262], [5.19, 9.317, 8.149], [2.451, 5.576, 8.572], [8.099, 9.102, 5.928], [5.612, 4.046, 22.884], [4.142, 7.546, 24.272], [2.846, 2.299, 24.647], [6.952, 0.454, 19.144], [5.289, 9.296, 24.697], [7.017, 5.766, 21.08], [7.929, 1.928, 17.08], [8.142, 4.047, 22.694], [1.72, 5.82, 20.93], [6.728, 5.796, 23.175], [1.478, 2.299, 23.172], [5.746, 3.332, 16.752], [1.702, 4.122, 19.002], [9.534, 5.815, 20.706], [1.479, 9.298, 23.17], [5.717, 5.862, 19.464], [0.04, 2.296, 24.698], [3.123, 0.535, 20.543], [4.347, 4.471, 18.77], [2.847, 9.301, 24.644], [2.846, 5.802, 24.646], [4.142, 0.546, 24.274], [8.354, 4.01, 20.527], [0.174, 6.468, 17.03], [0.406, 5.804, 19.182], [4.275, 2.374, 20.51], [9.725, 4.07, 18.931], [9.568, 2.24, 20.659], [5.729, 9.2, 19.439], [2.892, 7.548, 22.687], [1.75, 9.298, 21.011], [5.287, 5.795, 24.697], [6.879, 4.086, 19.132], [8.096, 5.799, 24.651], [9.531, 0.411, 18.85], [0.52, 2.434, 19.25], [0.362, 4.048, 22.885], [9.538, 9.326, 20.806], [0.363, 7.548, 22.884], [0.04, 9.298, 24.697], [9.393, 7.547, 24.277], [9.612, 7.641, 18.922], [7.054, 7.425, 19.157], [3.105, 4.122, 20.511], [1.634, 0.559, 19.107], [0.48, 9.295, 19.352], [4.141, 4.045, 24.275], [8.142, 0.548, 22.693], [0.346, 1.782, 17.046], [8.098, 2.3, 24.652], [8.143, 7.546, 22.693], [1.722, 7.884, 16.348], [1.688, 7.626, 19.018], [6.729, 2.298, 23.177], [4.505, 7.532, 19.049], [1.766, 2.371, 20.962], [4.591, 10.091, 14.264], [2.892, 0.548, 22.688], [5.614, 0.548, 22.885], [9.395, 0.546, 24.276], [0.363, 0.548, 22.881], [1.477, 5.799, 23.171], [3.104, 7.554, 20.557], [5.289, 2.297, 24.702], [6.73, 9.297, 23.174], [8.315, 0.57, 20.625], [5.616, 7.547, 22.884], [9.392, 4.047, 24.279], [8.098, 9.3, 24.65], [8.403, 7.538, 20.622], [2.889, 4.048, 22.69], [0.039, 5.798, 24.7], [6.601, 6.005, 14.873], [3.783, 4.586, 16.458], [0.143, 7.975, 14.749], [2.497, 1.366, 16.315], [6.949, 7.736, 11.766], [0.292, 9.188, 17.194], [6.586, 2.324, 14.397], [4.168, 2.401, 15.03], [4.244, 9.272, 20.902], [6.26, 8.945, 17.41], [4.458, 0.3, 18.994], [9.204, 0.746, 17.008], [3.466, 2.334, 17.765], [2.767, 6.303, 16.902], [7.01, 9.262, 21.06], [5.468, 6.206, 16.472], [5.42, 0.772, 16.544], [2.118, 3.534, 15.899], [5.651, 2.207, 18.782], [3.943, 1.343, 12.448], [9.062, 7.733, 16.627], [2.993, 9.487, 16.74], [8.167, 5.921, 15.923], [8.533, 9.738, 16.046], [5.069, 3.113, 12.93], [4.356, 7.221, 12.684], [4.993, 8.908, 15.933], [4.287, 5.804, 20.918]]}, "structure_after_r2SCAN": {"cell_angstrom": [10.5, 10.5, 30.0], "elements": "O O O O O O O O O Si O O Si Si O Si Si Si O O O O O O O Si O O O O O Si O O O O O O O O O O Si Si Si O Si O O O Si O O O Si Si O O Si Si Si O Si O Si Si O O Si O Si Si O Hf O O O O O O O Hf Hf O O O Hf Hf O Hf O O O Hf Hf O Hf O O O Hf O O O O O O Hf O O O O Hf O O Hf O Hf Hf O O O O Hf O Hf O O O O O Hf O Hf Hf O Hf Hf O Hf O Hf O O Nb Pa O Pa O O O O O O O Nb O O O O O O Pa O Pa O O O Pa O Pa O", "tags": "1001000100101011101011011101100011011110001100100000001011101111101100002221211212211121211222111111121212112122211111221221121112222212212221221111111111111111111111111111", "positions_angstrom": [[2.22, 2.52, 10.288], [7.977, 2.748, 6.925], [0.426, 9.484, 7.508], [2.986, 9.574, 12.463], [2.584, 2.646, 5.798], [4.185, 0.449, 6.259], [9.515, 9.741, 5.321], [2.066, 5.171, 10.132], [2.039, 4.202, 7.824], [7.746, 1.691, 8.121], [10.471, 9.462, 12.335], [6.371, 1.012, 7.664], [2.281, 1.058, 9.588], [0.568, 9.525, 5.881], [5.259, 5.033, 14.654], [5.254, 4.92, 9.636], [0.136, 8.001, 13.041], [9.56, 9.828, 8.295], [6.318, 0.043, 10.356], [1.297, 8.131, 5.384], [8.355, 5.958, 10.347], [3.66, 0.225, 9.862], [8.597, 4.931, 5.684], [7.504, 5.479, 13.072], [7.573, 2.241, 9.599], [2.903, 3.884, 10.786], [0.085, 3.268, 6.296], [6.779, 7.63, 14.725], [5.511, 5.826, 10.958], [8.351, 9.051, 7.54], [9.152, 0.88, 8.125], [5.559, 10.349, 6.917], [3.166, 8.154, 14.759], [9.519, 7.027, 12.422], [2.138, 6.81, 7.56], [0.949, 0.391, 10.278], [9.585, 9.265, 9.8], [6.605, 2.205, 11.897], [3.254, 4.167, 12.34], [9.245, 4.48, 8.268], [2.243, 1.184, 7.95], [7.773, 6.522, 7.635], [8.091, 6.475, 11.905], [3.025, 8.088, 13.148], [9.147, 3.828, 6.76], [1.614, 5.299, 5.501], [6.229, 2.294, 15.499], [8.038, 7.598, 5.298], [1.598, 0.23, 5.548], [6.657, 4.666, 8.895], [1.607, 3.85, 6.306], [4.051, 5.562, 8.818], [10.165, 6.702, 6.664], [6.602, 9.758, 5.777], [7.329, 1.239, 10.853], [1.216, 6.734, 6.224], [2.534, 0.718, 14.434], [7.619, 2.364, 20.836], [5.002, 9.816, 9.705], [2.69, 1.112, 6.381], [5.435, 7.365, 11.493], [1.622, 7.402, 12.725], [10.109, 10.257, 10.985], [4.818, 8.396, 10.44], [3.591, 0.363, 13.239], [8.066, 5.465, 8.815], [4.514, 3.613, 10.27], [8.814, 0.71, 11.311], [8.619, 6.443, 6.262], [5.19, 9.317, 8.149], [2.451, 5.576, 8.572], [8.099, 9.102, 5.928], [6.226, 4.222, 22.796], [4.756, 7.722, 24.183], [3.461, 2.475, 24.558], [7.934, 0.521, 18.79], [5.903, 9.472, 24.609], [7.639, 5.994, 20.923], [8.467, 2.396, 17.082], [8.756, 4.223, 22.606], [2.358, 6.017, 20.836], [7.343, 5.972, 23.086], [2.092, 2.475, 23.083], [6.248, 3.333, 16.751], [2.434, 4.264, 18.89], [10.188, 5.964, 20.668], [2.093, 9.474, 23.081], [6.421, 6.033, 19.137], [0.654, 2.472, 24.61], [3.841, 0.719, 20.459], [5.097, 4.424, 18.798], [3.462, 9.476, 24.556], [3.46, 5.978, 24.557], [4.756, 0.722, 24.186], [9.032, 4.242, 20.48], [0.975, 6.615, 17.009], [1.101, 5.941, 19.135], [4.898, 2.529, 20.505], [10.444, 4.229, 18.921], [10.164, 2.487, 20.732], [6.414, 9.362, 19.262], [3.506, 7.724, 22.598], [2.397, 9.488, 20.947], [5.901, 5.971, 24.608], [7.643, 4.254, 19.024], [8.711, 5.975, 24.562], [10.422, 0.726, 19.055], [1.11, 2.543, 19.289], [0.976, 4.224, 22.796], [10.177, 9.463, 20.776], [0.977, 7.724, 22.796], [0.655, 9.474, 24.609], [10.007, 7.723, 24.188], [10.402, 7.762, 18.949], [7.837, 7.638, 18.921], [3.781, 4.276, 20.455], [2.418, 0.738, 18.971], [1.151, 9.481, 19.333], [4.755, 4.221, 24.186], [8.756, 0.723, 22.604], [0.689, 1.787, 17.022], [8.713, 2.475, 24.563], [8.758, 7.722, 22.604], [2.551, 8.043, 16.683], [2.498, 7.877, 18.896], [7.344, 2.474, 23.088], [5.25, 7.702, 19.051], [2.367, 2.517, 20.909], [5.011, 10.255, 13.844], [3.506, 0.724, 22.6], [6.228, 0.724, 22.796], [10.009, 0.722, 24.187], [0.978, 0.723, 22.792], [2.092, 5.975, 23.082], [3.824, 7.711, 20.498], [5.903, 2.472, 24.613], [7.344, 9.473, 23.086], [9.0, 0.696, 20.57], [6.23, 7.722, 22.795], [10.006, 4.223, 24.19], [8.712, 9.476, 24.561], [9.047, 7.69, 20.526], [3.504, 4.224, 22.602], [0.654, 5.974, 24.611], [7.031, 5.878, 15.096], [4.246, 4.526, 16.63], [0.016, 8.127, 14.664], [2.79, 1.421, 16.39], [6.986, 7.703, 11.812], [0.956, 9.32, 17.186], [6.985, 2.943, 14.261], [4.651, 2.41, 14.97], [4.903, 9.464, 20.761], [6.509, 8.959, 17.231], [5.354, 0.585, 18.991], [9.434, 0.96, 17.288], [4.123, 2.35, 17.615], [3.723, 6.487, 16.964], [7.638, 9.464, 20.935], [6.351, 5.867, 16.927], [6.43, 0.81, 16.053], [2.548, 3.53, 16.02], [6.408, 2.449, 18.805], [4.012, 1.658, 12.415], [9.737, 7.839, 16.623], [3.736, 9.788, 16.737], [8.801, 6.142, 15.84], [8.975, 9.903, 16.337], [5.21, 3.382, 12.918], [4.376, 7.312, 12.706], [5.63, 9.359, 15.586], [4.934, 5.944, 20.736]]}, "run_times": ["melt and quench of 2 cells with the learned potential PET-MAD, 64 runs (172 atoms): 2,257 to 5,533 s each on 4 vCPUs (AMD EPYC, Intel Xeon).", "r²SCAN relaxation, 128 runs (172 atoms): 308 to 2,374 s each on 16 vCPUs (AMD EPYC, Intel Xeon).", "HSE06 single point, 4 runs (172 atoms): 555 to 691 s each on 16 vCPUs (AMD EPYC)."]}